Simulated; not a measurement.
{"formula": "Ba2CuAgAs2", "space_group": "P-6m2", "property": "refractive index and optical absorption", "method": {"name": "r²SCAN+rVV10 by independent particles, moved to HSE06's gap, without excitons, local fields, phonons or spin–orbit coupling", "program": "dft", "known_error": "In our tests on 54 crystals with direct gaps over 1.2 eV, it missed the refractive index measured below the gap by 3% on average, while Abbe numbers were about a quarter too high, and absorption near the edge was often only half the measured."}, "notes": ["The onsets share the error of HSE06's gap. In our tests on 80 compounds of Cu or Ag, HSE06 missed the measured gap by 0.35 eV on average, and was usually too narrow."], "caution": "Some of these results are doubtful; see the notes after them.", "structure": {"cell": {"a": 4.481, "c": 9.016}, "sites": [["Ba", "2g", 0, 0, 0.2475], ["Cu", "1c", "1/3", "2/3", 0], ["Ag", "1f", "2/3", "1/3", 0.5], ["As", "1d", "1/3", "2/3", 0.5], ["As", "1e", "2/3", "1/3", 0]], "relaxed_in": "r²SCAN+rVV10", "starting_structure": "a calculated one from the Open Quantum Materials Database"}, "values": {"refractive_index_at_long_wavelengths": 3.36, "electronic_permittivity": 11.3, "refractive_index_at_589_nm": 4.14, "refractive_index_at_589_nm_by_polarisation": {"across c": 4.42, "along c": 3.57}, "birefringence_at_long_wavelengths": 0.66, "birefringence_at_589_nm": 0.859, "abbe_number": null, "onset_of_direct_absorption_at_1_per_μm_eV": 0.84, "onset_above_band_gap_eV": 0.33, "onset_of_direct_absorption_at_10_per_μm_eV": 1.76, "direct_absorption_at_589_nm_per_μm": 17, "efficiency_of_an_ideal_solar_cell_0.5_μm_thick_by_direct_absorption_percent": 11.4}, "ground_state": {"method": "r²SCAN+rVV10", "program": "dft", "energy_above_hull_meV_per_atom": 22, "magnetic_order": "none"}, "notes_on_the_results": {"notes": ["Every transition is moved up by 0.41 eV, which makes the least direct gap 0.80 eV, as in HSE06. The band gap in HSE06 is 0.51 eV, and without phonons nothing is absorbed between the two.", "The transition across r²SCAN+rVV10's least direct gap, at Γ, is allowed: its Kane energy 2|p|²/m is 4.51 eV, as a mean over polarisations (6.8 across c and 0.00 along c). That is summed over the 2 transitions within about 0.03 eV of the lowest.", "Some polarisation reaches 1 per μm at 0.82 eV, and at 1.94 eV all of them do, a spread of 1.11 eV. By axis, it is first reached at 0.82 eV across c and 1.94 eV along c.", "Up to 8 eV, the mean ε₂, smoothed by 0.1 eV, has peaks of 17 at 2.7 eV, 9.3 at 4.2 eV and 7.9 at 5.8 eV.", "Light of 589 nm lies above the direct gap, so the index there is the real part of a complex one, which we haven't tested and which can change fast with the wavelength. The mean index rises by 0.0233 from 656 to 486 nm, for an Abbe number of 135.5, which doesn't count, since the crystal absorbs at or near those wavelengths.", "Sunlight (AM1.5G) offers 66.4 mA/cm² above the band gap of 0.51 eV, of which a film 500 nm thick on a mirror, with no reflection at its front, absorbs 50.1 by direct transitions. With only the radiative loss of a perfect absorber with that gap, a film's efficiency would be 11.4%. That is as uncertain as the absorption near the edge.", "The shift exceeds the gap that it corrects, so the strength of the absorption near the edge is uncertain.", "Spin–orbit coupling, which is left out, narrows the least direct gap by 0.06 eV, and may move the onsets by as much.", "The remaining notes are on the crystal's structure and ground state.", "In r²SCAN+rVV10, a gap as narrow as this crystal's is often half the real one, or less."]}, "run_times": {"this_property": ["HSE06 single point with band energies, 2 runs (6 atoms, 108 k-points): 25 s (bands at 2 k-points) and 28 s (bands at 3 k-points) on 16 vCPUs (AMD EPYC).", "r²SCAN+rVV10 single point with independent-particle optics (6 atoms, 256 k-points, 83 bands, k·p interpolation between the k-points): 42 s on 4 vCPUs (AMD EPYC).", "r²SCAN+rVV10 single point with independent-particle optics (6 atoms, 256 k-points, 1 k-point for the optics, 19 empty bands): 24 s on 4 vCPUs (AMD EPYC).", "Together these used 19 vCPU-minutes."]}}